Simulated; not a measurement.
{"formula": "BeTe", "space_group": "R-3m", "property": "lattice thermal conductivity", "of": {"temperature_K": 600}, "method": {"name": "the phonons' Boltzmann equation with three-phonon, four-phonon and isotope scattering, and wave-like tunnelling between branches, on forces from r²SCAN+rVV10", "program": "The DFT code, phono3py 4.13 and FourPhonon 1.3, with our own scripts for the force constants", "known_error": "In our test of r²SCAN+rVV10 near 300 K on 14 crystals of layers or chains, and none of molecules, it was typically a factor of 1.4 from the measured value, and mostly too high."}, "notes": ["The conductivity is a mean over directions, for the perfect lattice as it is at 0 K, whether or not that survives to this temperature.", "The force constants were fitted to the forces in 108 randomly displaced supercells, with Born charges found by perturbation theory with r²SCAN.", "Across weak bonds the value is the least sure: in three layered crystals, other random supercells moved it by 11 to 24%, and the ratio of the best direction to the worst by up to 37%.", "The strongest bonds set the cubic forces' share, which says little of a loosely held atom.", "The carriers' medians are weighted by the heat that each mode carries, and that of the free path needn't be the product of the other two. These medians follow whichever modes still carry the heat, so more scattering can raise them.", "The carriers' speed along a direction is only its part that way, and the figures that name no direction are of the mean.", "Branches are counted from the lowest at each wavevector.", "The phonons' mesh has 3,969 wavevectors, and a listed mode's share of the heat is that of all its equivalent wavevectors together. The modes nearest Γ also stand for the longer waves that the mesh misses, so their shares, and those of the lowest frequencies, depend on the mesh. The four-phonon rates are sampled at random, so the lifetime and share of a mode that is scattered mostly that way can be far off.", "Tunnelling between branches is in the conductivity, and is left out of the shares of the heat and of the medians.", "The grains' walls are taken to scatter every phonon. The values by axis within one grain include tunnelling.", "Wavevectors q are in the reciprocal axes of the conventional cell.", "The values leave out spin–orbit coupling.", "The remaining notes are on the crystal's structure and ground state.", "The gap in r²SCAN+rVV10 is typically 20 to 30% too narrow, by our tests.", "With spin–orbit coupling a gap in r²SCAN+rVV10 is usually too narrow, so it needn't be nearer the real one than the gap without."], "structure": {"cell": {"a": 3.953, "c": 20.874}, "sites": [["Be", "6c", 0, 0, 0.1279], ["Te", "6c", 0, 0, 0.2485]], "relaxed_in": "r²SCAN+rVV10", "starting_structure": "a calculated one from the Alexandria database"}, "values": {"conductivity_W_per_m_K": 8.8, "conductivity_by_axis_W_per_m_K": {"a": 13, "b": 13, "c": 1.0}, "isotopically_pure_conductivity_W_per_m_K": 9.0, "conductivity_in_100_nm_grains_W_per_m_K": 5.8, "conductivity_by_axis_within_one_100_nm_grain_W_per_m_K": {"a": 8.5, "b": 8.5, "c": 0.62}, "frequency_below_which_heat_is_carried_in_100_nm_grains_cm-1": {"50%": 69, "90%": 107}, "percent_of_heat_by_the_lowest_three_branches_in_100_nm_grains": 66, "lattice_thermal_diffusivity_mm2_per_s": 5.2, "isochoric_heat_capacity_MJ_per_m3_K": 1.68, "heat_carriers": {"median_free_path_nm": 30, "median_speed_km_per_s": 2.4, "median_lifetime_ps": 12, "percent_of_heat_capacity_that_carries_half_the_heat": 4.1}, "heat_carriers_along_the_best_direction": {"median_speed_km_per_s": 2.0, "median_lifetime_ps": 12, "percent_of_heat_capacity_that_carries_half_the_heat": 2.6}, "heat_carriers_along_the_worst_direction": {"median_speed_km_per_s": 1.2, "median_lifetime_ps": 34, "percent_of_heat_capacity_that_carries_half_the_heat": 0.18}, "frequency_below_which_heat_is_carried_cm-1": {"50%": 56, "90%": 104}, "percent_of_heat_by_frequency_cm-1": {"0 to 20": 8, "20 to 40": 27, "40 to 60": 20, "60 to 80": 16, "80 to 100": 18, "100 to 120": 8, "over 120": 4}, "percent_of_heat_by_branch": {"1": 16, "2": 30, "3": 27, "4": 16, "5": 10, "6": 0, "7 to 12": 1}, "modes_that_carry_the_most_heat": [{"branch": 3, "at": "q = (1/21, 0, 0)", "equivalent_wavevectors": 6, "frequency_cm-1": 22, "speed_km_per_s": 4.7, "lifetime_ps": 110, "percent_of_heat": 3.3}, {"branch": 3, "at": "q = (1/21, 0, 1/3)", "equivalent_wavevectors": 6, "frequency_cm-1": 22, "speed_km_per_s": 4.4, "lifetime_ps": 120, "percent_of_heat": 3.1}, {"branch": 2, "at": "q = (1/21, 0, 0)", "equivalent_wavevectors": 6, "frequency_cm-1": 13, "speed_km_per_s": 2.9, "lifetime_ps": 180, "percent_of_heat": 2.1}, {"branch": 2, "at": "q = (0, 1/21, 1/3)", "equivalent_wavevectors": 6, "frequency_cm-1": 14, "speed_km_per_s": 2.6, "lifetime_ps": 190, "percent_of_heat": 1.7}, {"branch": 3, "at": "q = (1/21, 1/21, 1/3)", "equivalent_wavevectors": 12, "frequency_cm-1": 37, "speed_km_per_s": 4.2, "lifetime_ps": 39, "percent_of_heat": 1.5}, {"branch": 3, "at": "q = (0, 1/21, 1/3)", "equivalent_wavevectors": 6, "frequency_cm-1": 23, "speed_km_per_s": 4.4, "lifetime_ps": 53, "percent_of_heat": 1.4}, {"branch": 3, "at": "q = (1/21, 1/21, 0)", "equivalent_wavevectors": 6, "frequency_cm-1": 37, "speed_km_per_s": 4.3, "lifetime_ps": 46, "percent_of_heat": 0.9}, {"branch": 2, "at": "q = (1/21, 1/21, 1/3)", "equivalent_wavevectors": 12, "frequency_cm-1": 24, "speed_km_per_s": 2.9, "lifetime_ps": 47, "percent_of_heat": 0.8}], "heat_capacity_weighted_anharmonic_linewidth_percent_of_frequency": 3.1, "cubic_forces_at_classical_thermal_displacements_percent_of_harmonic": 26, "four_phonon_percent_of_heat_carrying_phonons_scattering": 17, "tunnelling_percent_of_conductivity": 1}, "ground_state": {"method": "r²SCAN+rVV10", "program": "dft", "energy_above_hull_meV_per_atom": 109, "magnetic_order": "none"}, "notes_on_the_results": {"notes": ["The conductivity would be 26% higher without four-phonon scattering, and 10% lower in the relaxation-time approximation.", "Our own correction for the longest sound waves, which phono3py's mesh samples poorly, gives 6% of the conductivity.", "By the fitted force constants, the lowest optical mode at Γ is 44 cm⁻¹, moving the atoms mostly perpendicular to c, with 95% of its kinetic energy on Te; and the lowest mode of the waves that double the cell, at q = (0, 0, 3/2), is 19 cm⁻¹, moving the atoms mostly perpendicular to c, with 93% of its kinetic energy on Te. Under 40 cm⁻¹ the fit can be off by tens of cm⁻¹, and can hide a weak instability. A mode can be low because its atoms are heavy, so these shares needn't show which atom is held most loosely.", "A separate calculation of its harmonic spectrum, by frozen waves, found no imaginary mode at its own wavevectors.", "The remaining notes are on the crystal's structure and ground state.", "The crystal lies 109 meV per atom above another structure of this formula, one from the Materials Project in space group F-43m."]}, "run_times": {"this_property": ["Drawing of randomly displaced supercells: 1 s on 4 vCPUs (AMD EPYC).", "r²SCAN+rVV10 single point, 64 runs: from 6 s (24 atoms, 18 k-points) to 27 s (32 atoms, 24 k-points) on 16 vCPUs (Intel Xeon), summing to 13 min.", "r²SCAN+rVV10 single point, 48 runs: from 10 s (16 atoms, 2×2×2 k-mesh) to 46 s (24 atoms, 12 k-points) on 4 vCPUs (Intel Xeon), summing to 18 min.", "r²SCAN DFPT permittivity and Born charges with their ground state (4 atoms, 108 k-points, 256-point k-mesh for the density and further k-points of its own for the field's response): 55 s on 4 vCPUs (Intel Xeon).", "phono3py and FourPhonon, phonon Boltzmann transport with three-phonon scattering and randomly sampled four-phonon processes, after a fit of force constants to given forces (4 atoms, 3,969 three-phonon q-points): 2.5 min on 16 vCPUs (AMD EPYC).", "Together these used 5.4 vCPU-hours."]}}